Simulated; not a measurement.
{"formula": "Ca5Ag2Ga", "space_group": "I4/mcm", "property": "surface energy and work function", "of": {"face": "(0 0 1)", "termination": "half a plane of Ga, with 2 Ca at 1.53 Å beneath it as cut"}, "method": {"name": "r²SCAN on a slab", "program": "dft", "known_error": "In our r²SCAN tests, work functions were 0.2 eV too low on average and up to 0.7 (37 faces of 16 crystals), and five elements' mean surface energies within 21% of measurement; compounds' are untested."}, "notes": ["The surface stress is rough: in our test on one face of a metal, it went from 0.8 to 1.9 N/m with the mesh and the thickness.", "The cut leaves half of one plane on each side, and a face that ends in a whole plane can have very different values.", "The cut breaks 19.0 Ca–Ca (3.52 to 4.11 Å) and 15.8 Ca–Ga (3.32 to 3.70 Å) bonds per nm², for the two new faces together.", "The slab is bare and stoichiometric. A learned potential (PET-OMat) chose its cut and starting positions, from which r²SCAN relaxed it. A reconstruction may have been missed, and no other thickness was tried."], "structure": {"cell": {"a": 7.949, "c": 14.802}, "sites": [["Ca", "4c", 0, 0, 0], ["Ca", "16l", 0.1723, 0.6723, 0.1466], ["Ag", "8h", 0.377, 0.877, 0], ["Ga", "4a", 0, 0, 0.25]], "relaxed_in": "r²SCAN", "starting_structure": "a calculated one from the Alexandria database", "slab": {"atoms": 32, "thickness_A": 14.8, "surface_cell": {"a": 7.95, "b": 7.95, "gamma": 90.0}}}, "values": {"surface_energy_J_per_m2": 0.67, "work_function_eV": 3.34, "tensile_surface_stress_averaged_over_directions_N_per_m": -0.2, "outer_atoms_move_out_from_slab_middle_A": {"Ga": -0.75}}, "ground_state": {"method": "r²SCAN", "program": "dft", "energy_above_hull_meV_per_atom": 0, "magnetic_order": "none"}, "notes_on_the_results": {"notes": ["Another cut of this face gives 0.69 J/m², as the mean of its two sides."]}, "run_times": {"this_property": ["The learned potential PET-OMat, first guess at the structure, which DFT may not use (16 atoms): 11 s on 4 vCPUs (AMD EPYC).", "The learned potential PET-OMat, screening and relaxations of candidate slabs, 4 runs (at most 112 atoms): from 59 s (1 face) to 3.5 min (13 faces) on 16 vCPUs, summing to 7.6 min.", "r²SCAN relaxation in a fixed cell, 7 runs (cell with vacuum): from 38 s (32 atoms, 16 k-points, 4 steps) to 3.1 min (64 atoms, 12 k-points, 5 steps) on 16 vCPUs (Intel Xeon), summing to 11 min.", "r²SCAN single point, 11 runs: from 36 s (16 atoms, 432 k-points) to 3.0 min (64 atoms, 24 k-points, cell with vacuum) on 16 vCPUs (Intel Xeon), summing to 17 min.", "Together these used 9.3 vCPU-hours.", "These runs were for 7 cuts of its faces together."]}}